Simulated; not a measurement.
{"title": "β-hydride elimination, on α-cristobalite SiO₂(101) with 4.9 single silanols per nm²: first Zr(NEtMe)₄ binds at O–H and loses NEtMe as HNEtMe; and in this step the grafted group's NEtMe gives a hydrogen to the central atom and leaves", "sort": "β-hydride elimination", "process": "Steps of this sort occur in a precursor's thermal decomposition, as in chemical vapour deposition. These molecules and this surface are one of many combinations that were calculated for comparison, and need not be a working process.", "equation": "O–Zr(NEtMe)₃* → O–ZrH(NEtMe)₂* + MeN=CHMe", "notation": "A star marks what is bound to the surface. The atoms before a grafted atom count the surface's hydrogens that its ligands have taken, and it may be bonded to more. NEtMe is ethylmethylamido.", "surface": "α-cristobalite SiO₂(101) with 4.9 single silanols per nm², carrying the product of O–H* + Zr(NEtMe)₄ → O–Zr(NEtMe)₃* + HNEtMe. Its Zr atom is bonded to one O and one OH of the face's own", "molecules": ["Zr(NEtMe)₄, tetrakis(ethylmethylamido)zirconium (TEMAZ)"], "series": [{"series": "on α-cristobalite SiO₂(101) with 4.9 single silanols per nm²: first M(NEtMe)₄ binds at O–H and loses NEtMe as HNEtMe; and in this step the grafted group's NEtMe gives a hydrogen to the central atom and leaves", "what_changes": "the central atom M", "here": "Zr"}, {"series": "on α-cristobalite SiO₂(101) with 4.9 single silanols per nm²: first ZrL₄ binds at O–H and loses L as HL; and in this step the grafted group's L gives a hydrogen to the central atom and leaves", "what_changes": "the ligand L", "here": "NEtMe"}], "method": {"slab": "The slab was cut from the bulk crystal, with two sheets of tetrahedra. Its lowest layers are held at the bulk's places, and their cut bonds are capped with H. Its top was annealed with the learned potential PET-MAD-S 1.6, and r²SCAN+rVV10 then chose among several forms. The cell has r²SCAN+rVV10's own lattice constants. For this record DFT relaxed all but the 40 held atoms of the slab's 148 (ZrSi₃₂C₉H₃₉N₃O₆₄), in a periodic cell of 12.86 by 12.86 Å at 99° (1.63 nm²) that is 25 Å high. Any DFT that went into making the slab beforehand, as for its lattice constants, was done in our DFT code, another plane-wave PAW code.", "dft": "Plane-wave PAW DFT in VASP 6.6.1, with a cutoff of 500 eV, the Γ point alone, Gaussian smearing of 0.01 eV and a dipole correction. Each gas is one molecule in a box, at the same cutoff. The PAW datasets are VASP's C_GW_new, H_GW, N_GW_new, O_GW_new, Si and Zr_sv_GW, whose projectors are applied in real space on slabs. Structures were converged on r²SCAN+rVV10's own forces, to 0.03 eV/Å unless a doubt says otherwise, by our optimiser, in which a learned potential only chooses the next point. Each energy is then a single point from a fresh start, with its total moment held at a whole number. Where a closed shell on a slab had orbitals that polarise easily, or a narrow gap, a start with opposed moments was tried too, and a triplet if that won, if the gap was narrow or, in r²SCAN+rVV10, if one atom had filled and empty levels close together. A molecule with a small gap was tried at other total moments. Other methods began from r²SCAN+rVV10's moments, and on a slab kept an open shell's total. The lowest state is given, and that search can miss a lower one. The values in HSE06-D3(BJ), rev-vdW-DF2 and RPBE are such single points on r²SCAN+rVV10's structures, and not those methods' own minima or saddles. RPBE has no dispersion term, so can put a state that dispersion binds, as it does a large adsorbed molecule, far too high. Short launches in RPBE start each run, seed its spins, and print the charges of r²SCAN+rVV10's orbitals, which they then hold still. Their energies and forces, of which VASP can warn, aren't used.", "search": "Paths were searched with the potential PET-MAD (PET-MAD-S 1.6, learned from r²SCAN without spin), with D3(BJ) added. From 3 choices of reacting atoms it relaxed 224 poses with the bonds half made, tried to climb from 44 of them to saddles, and drove the bonds from 20 other starts, and found 17 paths, repeats included. A second learned potential made 152 further searches for saddles. The path that is given began as the second potential's proposal. 8 of the lowest paths were then tried in DFT. The record gives one that runs downhill from the gas if there is one, and otherwise the lowest, preferring those without side reactions. Each saddle has a negative curvature in DFT, and was followed down on both sides. A lower path, or another reaction altogether, may exist.", "zero_point_terms": "They are harmonic, from the vibrations of 18 atoms at and around the reacting bonds, with all the others held. Each is for r²SCAN+rVV10's own states, and needn't suit a method whose value is between others. DFT's are from central differences of 0.03 Å, which soften the turning of an X–H, so that a free H₂'s or HF's reads up to about 200i cm⁻¹. "}, "known_errors": ["This sort of step hasn't been checked against measurements. Where 17 of our saddles' energies from the gas were set against experiments, mostly for small molecules on silicon and metals, r²SCAN+rVV10 was off by 0.38 eV on average (70% of their mean size), and too low in 16. On the same structures the error was 0.30 eV (55%) in rev-vdW-DF2, 0.28 eV (51%) in RPBE. These checks, and any counts of repeated searches, are from calculations in our DFT code, another code. On our DFT code's structures for 81 cases, VASP's barriers and energies differed from that code's by a mean 0.016 eV in r²SCAN+rVV10 (1.4% of their mean size), by 0.009 eV or less in HSE06-D3(BJ) and RPBE (under 1%), and by 0.031 eV in rev-vdW-DF2 (3%). In the 38 quickest of 64 cases that were repeated whole, r²SCAN+rVV10's values differed by a median 0.013 eV (1%). But three of those searches ended with another path or site, and had values up to fourfold, or 1.5 eV, apart.", "In 97 random steps of this kind, searched with one potential, a second search with twice the tries found a path more than 0.1 eV lower, or one with no barrier, in 16, where barriers averaged 0.9 eV. Three slower ones hadn't ended, and neither search can find a mechanism that wasn't among its routes.", "In our DFT code, a finer k-mesh moved barriers and reaction energies by under 0.01 eV on average (under 1%), and by 0.17 eV at most.", "Energies are electronic ones, extrapolated to no smearing, with no zero-point, thermal or entropy terms and no spin–orbit coupling. They hold for this slab and coverage, and the slab's size wasn't varied for this case."], "reacting_bonds": {"site_and_mechanism": "from a CH₂ bonded to one C and one N", "bonds_to_form": ["Zr112–H145"], "bonds_to_break": ["C138–H145"], "bonds_free_to_break_or_stay": ["Zr112–N139"]}, "outcome": "One saddle was found on the path. The path's largest rise is from the surface before the step to the products apart.", "values": [{"quantity": "barrier", "definition": "The energy of the saddle less that of the surface before the step. The path itself starts 0.28 eV above the latter, and no barrier between those two was calculated.", "eV": {"r²SCAN+rVV10": 1.54, "HSE06-D3(BJ)": 1.67, "rev-vdW-DF2": 1.48, "RPBE": 1.47}, "agreement": "The slab's 3 methods with dispersion span 0.19 eV, or 12% of r²SCAN+rVV10's value.", "zero_point_term_to_add_eV": {"r²SCAN+rVV10": -0.13}}, {"quantity": "reverse barrier", "definition": "The energy of the saddle less that of the path's end.", "eV": {"r²SCAN+rVV10": 0.25, "HSE06-D3(BJ)": 0.33, "rev-vdW-DF2": 0.25, "RPBE": 0.49}, "agreement": "The slab's 3 methods with dispersion span 0.08 eV, or 32% of r²SCAN+rVV10's value.", "zero_point_term_to_add_eV": {"r²SCAN+rVV10": -0.01}}, {"quantity": "largest rise", "definition": "Each method's own largest rise from one state to a later one, between the reactants and the products, among the states that it calculated. In r²SCAN+rVV10 it's from the surface before the step to the products apart.", "eV": {"r²SCAN+rVV10": 2.38, "HSE06-D3(BJ)": 2.35, "rev-vdW-DF2": 2.24, "RPBE": 1.47}, "agreement": "The slab's 3 methods with dispersion span 0.14 eV, or 6% of r²SCAN+rVV10's value.", "zero_point_term_to_add_eV": {"r²SCAN+rVV10": -0.2}}, {"quantity": "reaction energy", "definition": "The energy of the products apart less that of the surface before the step. It's negative where the step releases energy. The surface after was relaxed from this path's end, and may not be in its lowest form.", "eV": {"r²SCAN+rVV10": 2.38, "HSE06-D3(BJ)": 2.35, "rev-vdW-DF2": 2.24, "RPBE": 1.25}, "agreement": "The slab's 3 methods with dispersion agree on the sign, and span 0.14 eV, or 6% of r²SCAN+rVV10's value. RPBE, without dispersion, has the same sign as r²SCAN+rVV10.", "zero_point_term_to_add_eV": {"r²SCAN+rVV10": -0.2}}, {"quantity": "reaction energy to the lowest product found", "definition": "The same equation's energy, to the lowest product of a separate search over sites and conformers, which a learned potential proposed and DFT relaxed. No path to that product was calculated. This case's series take this value. Its route or site, before it relaxed: from a CH₂ bonded to one C and one N. In it Zr112 is bonded to H121, O98, N127, N139, O104 and C140; H121 is bonded to Zr112.", "eV": {"r²SCAN+rVV10": 2.12, "HSE06-D3(BJ)": 2.11, "rev-vdW-DF2": 1.97, "RPBE": 0.95}, "agreement": "The slab's 3 methods with dispersion agree on the sign, and span 0.15 eV, or 7% of r²SCAN+rVV10's value. RPBE, without dispersion, has the same sign as r²SCAN+rVV10."}, {"quantity": "reaction energy before anything leaves", "definition": "The energy of the path's end less that of the surface before the step.", "eV": {"r²SCAN+rVV10": 1.29, "HSE06-D3(BJ)": 1.34, "rev-vdW-DF2": 1.23, "RPBE": 0.99}, "agreement": "The slab's 3 methods with dispersion agree on the sign, and span 0.11 eV, or 9% of r²SCAN+rVV10's value. RPBE, without dispersion, has the same sign as r²SCAN+rVV10.", "zero_point_term_to_add_eV": {"r²SCAN+rVV10": -0.12}}, {"quantity": "desorption energy of what leaves", "definition": "The energy of the products apart less that of the path's end. It includes the surface's relaxation afterwards, and no barrier to it was searched for.", "eV": {"r²SCAN+rVV10": 1.09, "HSE06-D3(BJ)": 1.01, "rev-vdW-DF2": 1.01, "RPBE": 0.27}, "agreement": "The slab's 3 methods with dispersion agree on the sign, and span 0.08 eV, or 7% of r²SCAN+rVV10's value. RPBE, without dispersion, has the same sign as r²SCAN+rVV10.", "zero_point_term_to_add_eV": {"r²SCAN+rVV10": -0.08}}], "rate_constants": {"about": "log₁₀ of rates in s⁻¹ over one saddle at one site, by harmonic transition-state theory. Each takes its method's energies, and r²SCAN+rVV10's quantum vibrations of the atoms that the zero-point terms cover, with those under 50 cm⁻¹ raised to that. The spread is that of the methods with dispersion. It isn't the whole error, since tunnelling, other paths, anharmonic motion and the other atoms' entropy are left out. None is given where a barrier is too low for the theory, or from a molecule that the method binds by under 3kT. They haven't been checked against measurements, and aren't rates of growth or etching.", "tables": [{"of": "From the surface before the step over the saddle. The products lie above this saddle, so the whole step can be far slower.", "rates": [{"celsius": 100, "log10_per_second": {"r²SCAN+rVV10": -6.7, "HSE06-D3(BJ)": -8.3, "rev-vdW-DF2": -5.9, "RPBE": -5.7}, "spread_in_decades": 2.4}, {"celsius": 200, "log10_per_second": {"r²SCAN+rVV10": -2.6, "HSE06-D3(BJ)": -3.9, "rev-vdW-DF2": -2.0, "RPBE": -1.9}, "spread_in_decades": 1.9}, {"celsius": 300, "log10_per_second": {"r²SCAN+rVV10": 0.1, "HSE06-D3(BJ)": -1.0, "rev-vdW-DF2": 0.6, "RPBE": 0.7}, "spread_in_decades": 1.6}, {"celsius": 400, "log10_per_second": {"r²SCAN+rVV10": 1.9, "HSE06-D3(BJ)": 1.0, "rev-vdW-DF2": 2.4, "RPBE": 2.5}, "spread_in_decades": 1.4}]}, {"of": "Backwards from the path's end over the saddle. The molecule can desorb instead, so this doesn't rank gases by how readily they react.", "rates": [{"celsius": 100, "log10_per_second": {"r²SCAN+rVV10": 8.7, "HSE06-D3(BJ)": 7.6, "rev-vdW-DF2": 8.7, "RPBE": 5.5}, "spread_in_decades": 1.1}, {"celsius": 200, "log10_per_second": {"r²SCAN+rVV10": 9.4, "HSE06-D3(BJ)": 8.5, "rev-vdW-DF2": 9.4, "RPBE": 6.9}, "spread_in_decades": 0.9}, {"celsius": 300, "log10_per_second": {"r²SCAN+rVV10": 9.9, "HSE06-D3(BJ)": 9.2, "rev-vdW-DF2": 9.9, "RPBE": 7.8}, "spread_in_decades": 0.7}, {"celsius": 400, "log10_per_second": {"r²SCAN+rVV10": 10.2, "HSE06-D3(BJ)": 9.6, "rev-vdW-DF2": 10.2, "RPBE": 8.4}, "spread_in_decades": 0.6}]}]}, "notes": ["HSE06-D3(BJ)'s exact exchange is on VASP's coarser grid (PRECFOCK = Fast). "], "states": {"about": "All of these are r²SCAN+rVV10's, unless a key names another method. An atom's number is its place in the cell, and a bonded neighbour is any atom within about 1.3 times the sum of the covalent radii, which at a saddle can be a mere contact. Energies count from the surface before the step, with any arriving gas far away. An imaginary wavenumber is from DFT's curvature along a direction that the optimiser's model gave, so its size is roughly a lower limit. Stiff vibrations are the harmonic ones above 1300 cm⁻¹, of the atoms around the reacting bonds alone. A slab's gap and edges are those of the whole thin slab at its k-points, surface states and underside included, so they aren't the material's own. Where a molecule has no bound empty level, its LUMO is a state of its box. The dipole is the whole cell's, and is positive where its positive end is on top. Bader's charges are from VASP's smooth valence density, in basins that critic2 found, and in tests lay up to 0.23 e from those of our DFT code (about 6% of Si's, and 10% of H's). ", "in_order": [{"state": "the surface before the step", "is": "a minimum", "energy_eV": 0.0, "lengths_Å": {"Zr112–H145": 3.82, "C138–H145": 1.1, "Zr112–N139": 2.05}, "bonded_neighbours_Å": {"Zr112": "O98 2.01, O104 2.56, N127 2.05, N139 2.05, N115 2.14", "C138": "H144 1.10, H145 1.10, N139 1.45, C137 1.52", "N139": "C140 1.45, C138 1.45, Zr112 2.05", "H145": "C138 1.10"}, "bader_charges_e": {"Zr112": 2.45, "C138": 0.44, "N139": -1.3, "H145": -0.02}, "gap_eV": {"r²SCAN+rVV10": 3.58, "HSE06-D3(BJ)": 4.35}, "band_edges_from_the_vacuum_eV": {"r²SCAN+rVV10": {"highest_filled": -4.76, "lowest_empty": -1.18}, "HSE06-D3(BJ)": {"highest_filled": -5.37, "lowest_empty": -1.02}}, "dipole_e_Å": 0.32}, {"state": "the path's start", "is": "a minimum", "energy_eV": 0.28, "lengths_Å": {"Zr112–H145": 3.1, "C138–H145": 1.1, "Zr112–N139": 2.09}}, {"state": "the saddle", "is": "a saddle", "energy_eV": 1.54, "lengths_Å": {"Zr112–H145": 2.06, "C138–H145": 1.83, "Zr112–N139": 2.31}, "angles_deg": {"C138–H145–Zr112": 88, "N139–Zr112–H145": 70}, "imaginary_wavenumber_per_cm": 408, "bonded_neighbours_Å": {"Zr112": "O98 2.01, O104 2.52, N127 2.03, N115 2.14, N139 2.31, H145 2.06, C138 2.71", "C138": "H144 1.09, N139 1.32, C137 1.50, Zr112 2.71", "N139": "C138 1.32, C140 1.46, Zr112 2.31", "H145": "Zr112 2.06"}, "bader_charges_e": {"Zr112": 2.44, "C138": 0.61, "N139": -1.35, "H145": -0.45}, "gap_eV": {"r²SCAN+rVV10": 3.39, "HSE06-D3(BJ)": 4.33}, "dipole_e_Å": 0.6}, {"state": "the path's end", "is": "a minimum", "energy_eV": 1.29, "lengths_Å": {"Zr112–H145": 2.01, "C138–H145": 2.92, "Zr112–N139": 2.42}, "bonded_neighbours_Å": {"Zr112": "O98 1.99, O104 2.51, H145 2.01, N127 2.04, N115 2.12, N139 2.42", "C138": "H144 1.09, N139 1.28, C137 1.49", "N139": "C138 1.28, C140 1.46, Zr112 2.42", "H145": "Zr112 2.01"}, "bader_charges_e": {"Zr112": 2.44, "C138": 0.75, "N139": -1.34, "H145": -0.56}, "gap_eV": {"r²SCAN+rVV10": 2.92, "HSE06-D3(BJ)": 3.99}, "dipole_e_Å": 1.11}, {"state": "the surface after the step", "is": "a minimum", "lengths_Å": {"Zr112–H145": 1.96}, "stiff_vibrations_per_cm": [1401, 3678], "bonded_neighbours_Å": {"Zr112": "H145 1.96, O98 1.97, O104 2.45, N127 2.02, N115 2.10, C126 2.84", "H145": "Zr112 1.96"}, "bader_charges_e": {"Zr112": 2.41, "H145": -0.59}, "gap_eV": {"r²SCAN+rVV10": 3.58, "HSE06-D3(BJ)": 4.59}, "band_edges_from_the_vacuum_eV": {"r²SCAN+rVV10": {"highest_filled": -5.41, "lowest_empty": -1.83}, "HSE06-D3(BJ)": {"highest_filled": -6.03, "lowest_empty": -1.44}}, "dipole_e_Å": 0.4}, {"state": "the leaving gas", "is": "a molecule of C₃H₇N", "bonded_neighbours_Å": {"C138": "H144 1.11, N139 1.26, C137 1.49", "N139": "C138 1.26, C140 1.45"}, "bader_charges_e": {"C138": 0.82, "N139": -1.27}, "homo_lumo_gap_eV": {"r²SCAN+rVV10": 5.2, "HSE06-D3(BJ)": 6.4}}]}, "structures": {"about": "Positions in Å of the reacting groups and the atoms that hold them, with the vacuum along +z. The slab is periodic in its plane, so two bonded atoms may be printed a cell apart. The minima and saddles are r²SCAN+rVV10's.", "the path's start": "O98 1.68 11.18 13.82; O104 4.68 11.74 14.23; Zr112 2.60 11.62 15.55; N115 2.62 13.71 15.95; N127 0.95 11.04 16.61; C137 5.22 8.43 17.07; C138 3.89 9.18 17.08; N139 3.98 10.58 16.71; C140 4.93 11.33 17.52; H141 5.05 7.35 17.17; H142 5.85 8.73 17.91; H143 5.78 8.62 16.15; H144 3.44 9.08 18.09; H145 3.18 8.70 16.39; H146 5.97 11.01 17.38; H147 4.71 11.24 18.60; H148 4.89 12.39 17.26", "the saddle": "O98 1.61 11.25 13.80; O104 4.74 11.62 14.21; Zr112 2.60 11.44 15.53; N115 2.73 13.54 15.86; N127 1.05 10.73 16.65; C137 5.40 8.90 16.85; C138 4.16 9.73 16.95; N139 4.13 11.02 17.22; C140 5.40 11.74 17.28; H141 5.19 7.91 16.44; H142 5.81 8.78 17.86; H143 6.18 9.37 16.23; H144 3.25 9.19 17.18; H145 3.54 9.63 15.22; H146 5.92 11.81 16.31; H147 6.09 11.25 17.99; H148 5.21 12.75 17.63", "the path's end": "O98 1.56 11.26 13.79; O104 4.81 11.74 14.25; Zr112 2.64 11.33 15.46; N115 2.71 13.38 15.97; N127 1.35 10.30 16.65; C137 5.54 9.10 18.42; C138 4.47 9.67 17.54; N139 4.40 10.85 17.06; C140 5.43 11.83 17.36; H141 5.23 8.13 18.79; H142 5.76 9.76 19.27; H143 6.47 8.98 17.85; H144 3.67 8.99 17.23; H145 3.66 9.76 14.73; H146 5.83 12.20 16.41; H147 6.25 11.43 17.96; H148 4.98 12.68 17.88"}, "run_times": ["search for the lowest product with the learned potential PET-MAD and D3(BJ), 2 runs (148 to 161 atoms): 624 to 1,404 s each on 16 vCPUs (AMD EPYC).", "first guesses at the step's saddles with the learned potential PET-MAD and D3(BJ), 2 runs (148 to 161 atoms): 537 to 846 s each on 16 vCPUs (AMD EPYC, Intel Xeon).", "relaxations with a learned potential, and not DFT, 2 runs (137 to 148 atoms): 25 to 65 s each on one shared H100.", "checks of the proposed structures with the learned potential PET-MAD and D3(BJ), 3 runs (148 to 161 atoms): 88 to 315 s each on 8 vCPUs (AMD EPYC, Intel Xeon).", "r²SCAN+rVV10 relaxation in VASP, with the learned potential PET-MAD choosing the steps (112 atoms): 765 s on 16 vCPUs (AMD EPYC).", "r²SCAN+rVV10 single point in VASP, after a rough start in RPBE, 15 runs (112 to 148 atoms): 283 to 1,060 s each on 32 vCPUs (AMD EPYC, Intel Xeon).", "r²SCAN+rVV10 relaxation of a molecule in VASP, with the learned potential PET-MAD choosing the steps, 2 runs (11 to 49 atoms): 125 to 4,454 s each on 8 vCPUs (AMD EPYC).", "r²SCAN+rVV10 single point of a molecule in VASP, after a rough start in RPBE, 2 runs (11 to 49 atoms): 106 to 6,164 s each on 8 vCPUs (AMD EPYC, Intel Xeon).", "r²SCAN+rVV10 relaxation in VASP, with the learned potential PET-MAD choosing the steps, 11 runs (137 to 148 atoms): 375 to 1,048 s each on 32 vCPUs (AMD EPYC, Intel Xeon).", "search for the step's paths with the learned potential PET-MAD and D3(BJ) (148 atoms): 2,533 s on 16 vCPUs (Intel Xeon).", "searches for saddles and their ends with a learned potential, and not DFT, 3 runs (148 atoms): 10 to 94 s each on one shared H100.", "turning groups about their bonds, with no energies: 4 s on 4 vCPUs (AMD EPYC).", "r²SCAN+rVV10 search for saddles and their ends in VASP, with the learned potential PET-MAD choosing the steps (148 atoms): 9,982 s on 32 vCPUs (AMD EPYC).", "rev-vdW-DF2 single point in VASP, after a rough start in RPBE, 5 runs (137 to 148 atoms): 411 to 1,132 s each on 16 vCPUs (AMD EPYC, Intel Xeon).", "RPBE single point in VASP, after a rough start in RPBE, 5 runs (137 to 148 atoms): 402 to 567 s each on 16 vCPUs (AMD EPYC, Intel Xeon).", "HSE06-D3(BJ) single point in VASP, after a rough start in RPBE, 5 runs (137 to 148 atoms): 1,762 to 2,939 s each on 32 vCPUs (AMD EPYC).", "rev-vdW-DF2 single point of a molecule in VASP, after a rough start in RPBE (11 atoms): 54 s on 8 vCPUs (AMD EPYC).", "RPBE single point of a molecule in VASP, after a rough start in RPBE (11 atoms): 29 s on 8 vCPUs (Intel Xeon).", "HSE06-D3(BJ) single point of a molecule in VASP, after a rough start in RPBE (11 atoms): 46 s on 8 vCPUs (Intel Xeon).", "r²SCAN+rVV10 force constants by finite differences in VASP, 4 runs (137 to 148 atoms): 3,106 to 13,211 s each on 32 vCPUs (AMD EPYC, Intel Xeon).", "r²SCAN+rVV10 force constants by finite differences in VASP (11 atoms): 2,325 s on 8 vCPUs (AMD EPYC)."]}